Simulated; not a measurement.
{"material": "amorphous Zr₀.₆Si₀.₄O₁.₂₂N₀.₅₂ on GaN", "family": "amorphous insulators on GaN and silicon carbide", "design": {"channel": "GaN", "host": "Zr", "guest": "Si", "share": 0.4, "nitrogen": 0.3}, "what": "one periodic stack of amorphous Zr₀.₆Si₀.₄O₁.₂₂N₀.₅₂ and GaN(0001), with two interfaces", "formula": "Ga120Zr25H18N144O57Si17", "method": "Quenched from the melt with the learned potential PET-MAD, and partly relaxed in r²SCAN with the channel's inner planes held. The barriers use this stack's line-up, HSE06 edges for the channel, and dielectric-dependent PBE0 edges for the vibrating glass. The channel is two mirrored halves, whose backs are capped with hydrogen and face each other across a gap.", "check_against_measurements": {"summary": "Barriers for holes were compared with 18 photoemission values from three groups, mostly of simple oxides on GaN. A change of insulator within one group's values was 0.63 eV off, against 1.03 eV for predicting no change, but among the metal oxides alone it was hardly better than predicting no change. Barriers for electrons failed the same check (1.6 eV off, no better than no change), and oxynitrides, the interface's own dipole and the other properties are unchecked.", "properties": {"barrier for holes": {"bar": "missed, with an error in a change of 0.63 eV, where 0.5 was allowed and predicting no change gives 1.03", "least_change_taken_as_resolved": "0.65 eV"}}, "failed": {"barrier for electrons": "an error in a change of 1.63 eV, against a bar of 0.50 and 1.60 for predicting no change"}}, "known_limit": "Against 12 measured cases on GaN and SiC, ten of this method's conduction edges were within about 0.8 eV, as often high as low. MgO's was about 3 eV too low, and that of an oxide of Al and Ti 1.5 eV too high. So a change in the barrier for electrons between insulators was no better than predicting none.", "caveats": ["By our own rule, a cell is partly crystallised if its cations' strongest Bragg peak is over half a perfect crystal's. Glassy ones have 0.15 to 0.4 of it, and some lie between.", "The hybrid's gaps of these glasses can miss those of real films by about 2 eV either way. Silica's is 9.9 eV against a measured 8.9 (Afanas'ev and Stesmans, 2000), and MgO's barriers on GaN are 2.3 eV for holes and 0.1 for electrons, against a measured 1.2 and 2.8 (Supardan and colleagues, 2019)."], "against_photoemission": "This very pair wasn't compared. In the check's ZrO₂ on GaN, the insulator's conduction edge over the channel's valence edge is 0.32 eV below one group's measured value, and the barrier for holes is 0.75 eV above one group's measured value. Nitrogen moves the valence edge, and this design may miss by another amount.", "quench_ps": 13.8, "partly_crystallised": false, "strongest_bragg_peak_of_the_cations": 0.175, "barriers_ev": {"electrons": 1.422, "holes": 0.363}, "r2scan_gap_at_one_k_point_ev": 1.727, "largest_force_left_ev_angstrom": 0.096, "structure_from_learned_potential": {"lattice_angstrom": [[9.567, 5.524, 0.0], [-9.567, 5.524, 0.0], [0.0, 0.0, 46.603]], "sites_fractional": [["Ga", 0.0078, 0.51, 0.6027], ["Ga", 0.1697, 0.8382, 0.6015], ["Ga", 0.0044, 0.0052, 0.6003], ["Ga", 0.1681, 0.3377, 0.6015], ["Ga", 0.3357, 0.6709, 0.6016], ["Ga", 0.3345, 0.17, 0.5985], ["Ga", 0.5005, 0.5016, 0.6027], ["Ga", 0.6787, 0.8394, 0.6022], ["Ga", 0.5038, 0.0047, 0.6021], ["Ga", 0.6738, 0.3379, 0.6034], ["Ga", 0.8355, 0.6699, 0.6031], ["Ga", 0.8385, 0.1725, 0.6019], ["N", 0.1718, 0.6737, 0.5876], ["N", 0.3365, 0.0031, 0.5873], ["N", 0.1693, 0.1719, 0.587], ["N", 0.3354, 0.5041, 0.5885], ["N", 0.5078, 0.8369, 0.5892], ["N", 0.5051, 0.3365, 0.5887], ["N", 0.6676, 0.6677, 0.5887], ["N", 0.8397, 0.0073, 0.5879], ["N", 0.6715, 0.1705, 0.5881], ["N", 0.8374, 0.5052, 0.5889], ["N", 0.0008, 0.8359, 0.5881], ["N", 0.003, 0.3402, 0.5882], ["Ga", 0.1671, 0.6673, 0.5461], ["Ga", 0.3338, 0.9996, 0.5458], ["Ga", 0.1666, 0.1674, 0.5455], ["Ga", 0.3338, 0.5006, 0.5465], ["Ga", 0.5013, 0.8339, 0.5468], ["Ga", 0.5017, 0.3344, 0.5464], ["Ga", 0.6668, 0.6666, 0.5467], ["Ga", 0.8339, 0.0011, 0.546], ["Ga", 0.6673, 0.1673, 0.5465], ["Ga", 0.8338, 0.5007, 0.5469], ["Ga", 0.9998, 0.8329, 0.5463], ["Ga", 0.0001, 0.3343, 0.5465], ["N", 0.0, 0.5, 0.5326], ["N", 0.1667, 0.8333, 0.5326], ["N", 0.0, 0.0, 0.5326], ["N", 0.1667, 0.3333, 0.5326], ["N", 0.3333, 0.6667, 0.5326], ["N", 0.3333, 0.1667, 0.5326], ["N", 0.5, 0.5, 0.5326], ["N", 0.6667, 0.8333, 0.5326], ["N", 0.5, 0.0, 0.5326], ["N", 0.6667, 0.3333, 0.5326], ["N", 0.8333, 0.6667, 0.5326], ["N", 0.8333, 0.1667, 0.5326], ["Ga", 0.0, 0.5, 0.4906], ["Ga", 0.1667, 0.8333, 0.4906], ["Ga", 0.0, 0.0, 0.4906], ["Ga", 0.1667, 0.3333, 0.4906], ["Ga", 0.3333, 0.6667, 0.4906], ["Ga", 0.3333, 0.1667, 0.4906], ["Ga", 0.5, 0.5, 0.4906], ["Ga", 0.6667, 0.8333, 0.4906], ["Ga", 0.5, 0.0, 0.4906], ["Ga", 0.6667, 0.3333, 0.4906], ["Ga", 0.8333, 0.6667, 0.4906], ["Ga", 0.8333, 0.1667, 0.4906], ["N", 0.1667, 0.6667, 0.4769], ["N", 0.3333, 1.0, 0.4769], ["N", 0.1667, 0.1667, 0.4769], ["N", 0.3333, 0.5, 0.4769], ["N", 0.5, 0.8333, 0.4769], ["N", 0.5, 0.3333, 0.4769], ["N", 0.6667, 0.6667, 0.4769], ["N", 0.8333, 1.0, 0.4769], ["N", 0.6667, 0.1667, 0.4769], ["N", 0.8333, 0.5, 0.4769], ["N", 0.0, 0.8333, 0.4769], ["N", 1.0, 0.3333, 0.4769], ["Ga", 0.1667, 0.6667, 0.4349], ["Ga", 0.3333, 1.0, 0.4349], ["Ga", 0.1667, 0.1667, 0.4349], ["Ga", 0.3333, 0.5, 0.4349], ["Ga", 0.5, 0.8333, 0.4349], ["Ga", 0.5, 0.3333, 0.4349], ["Ga", 0.6667, 0.6667, 0.4349], ["Ga", 0.8333, 1.0, 0.4349], ["Ga", 0.6667, 0.1667, 0.4349], ["Ga", 0.8333, 0.5, 0.4349], ["Ga", 0.0, 0.8333, 0.4349], ["Ga", 1.0, 0.3333, 0.4349], ["N", 0.0, 0.5, 0.4211], ["N", 0.1667, 0.8333, 0.4211], ["N", 0.0, 0.0, 0.4211], ["N", 0.1667, 0.3333, 0.4211], ["N", 0.3333, 0.6667, 0.4211], ["N", 0.3333, 0.1667, 0.4211], ["N", 0.5, 0.5, 0.4211], ["N", 0.6667, 0.8333, 0.4211], ["N", 0.5, 0.0, 0.4211], ["N", 0.6667, 0.3333, 0.4211], ["N", 0.8333, 0.6667, 0.4211], ["N", 0.8333, 0.1667, 0.4211], ["Ga", 0.0, 0.5, 0.3791], ["Ga", 0.1667, 0.8333, 0.3791], ["Ga", 0.0, 0.0, 0.3791], ["Ga", 0.1667, 0.3333, 0.3791], ["Ga", 0.3333, 0.6667, 0.3791], ["Ga", 0.3333, 0.1667, 0.3791], ["Ga", 0.5, 0.5, 0.3791], ["Ga", 0.6667, 0.8333, 0.3791], ["Ga", 0.5, 0.0, 0.3791], ["Ga", 0.6667, 0.3333, 0.3791], ["Ga", 0.8333, 0.6667, 0.3791], ["Ga", 0.8333, 0.1667, 0.3791], ["N", 0.1667, 0.6667, 0.3654], ["N", 0.3333, 1.0, 0.3654], ["N", 0.1667, 0.1667, 0.3654], ["N", 0.3333, 0.5, 0.3654], ["N", 0.5, 0.8333, 0.3654], ["N", 0.5, 0.3333, 0.3654], ["N", 0.6667, 0.6667, 0.3654], ["N", 0.8333, 1.0, 0.3654], ["N", 0.6667, 0.1667, 0.3654], ["N", 0.8333, 0.5, 0.3654], ["N", 0.0, 0.8333, 0.3654], ["N", 1.0, 0.3333, 0.3654], ["H", 0.3333, 1.0, 0.3435], ["H", 0.1667, 0.1667, 0.3435], ["H", 0.3333, 0.5, 0.3435], ["H", 0.5, 0.8333, 0.3435], ["H", 0.6667, 0.6667, 0.3435], ["H", 0.6667, 0.1667, 0.3435], ["H", 0.8333, 0.5, 0.3435], ["H", 0.0, 0.8333, 0.3435], ["H", 1.0, 0.3333, 0.3435], ["Ga", 0.9993, 0.5, 0.9974], ["Ga", 0.1651, 0.8352, 0.0015], ["Ga", 0.9956, 0.0015, 0.0037], ["Ga", 0.1616, 0.3313, 0.0003], ["Ga", 0.3336, 0.6676, 0.9961], ["Ga", 0.3289, 0.1684, 0.0031], ["Ga", 0.4982, 0.5015, 0.004], ["Ga", 0.6679, 0.8267, 0.9964], ["Ga", 0.4951, 0.0002, 0.9991], ["Ga", 0.6631, 0.3378, 0.001], ["Ga", 0.8382, 0.6647, 0.002], ["Ga", 0.8229, 0.168, 0.9971], ["N", 0.1682, 0.6682, 0.0129], ["N", 0.331, 0.0005, 0.0144], ["N", 0.1611, 0.1675, 0.0155], ["N", 0.3306, 0.5013, 0.0135], ["N", 0.5019, 0.8326, 0.0105], ["N", 0.4973, 0.3353, 0.0159], ["N", 0.6682, 0.6668, 0.0144], ["N", 0.8242, 0.0003, 0.012], ["N", 0.6609, 0.1674, 0.0137], ["N", 0.8345, 0.4964, 0.0145], ["N", 0.9989, 0.8351, 0.0153], ["N", 0.9915, 0.3299, 0.0126], ["Ga", 0.167, 0.6661, 0.0549], ["Ga", 0.3335, 0.9996, 0.0561], ["Ga", 0.1661, 0.1676, 0.0568], ["Ga", 0.3322, 0.5005, 0.0556], ["Ga", 0.5001, 0.8326, 0.0541], ["Ga", 0.5005, 0.3336, 0.057], ["Ga", 0.6675, 0.6677, 0.0561], ["Ga", 0.8305, 0.0003, 0.055], ["Ga", 0.6664, 0.1667, 0.0553], ["Ga", 0.8342, 0.4989, 0.0559], ["Ga", 0.0003, 0.8333, 0.0567], ["Ga", 0.9978, 0.3327, 0.0548], ["N", 0.0, 0.5, 0.0695], ["N", 0.1667, 0.8333, 0.0695], ["N", 0.0, 0.0, 0.0695], ["N", 0.1667, 0.3333, 0.0695], ["N", 0.3333, 0.6667, 0.0695], ["N", 0.3333, 0.1667, 0.0695], ["N", 0.5, 0.5, 0.0695], ["N", 0.6667, 0.8333, 0.0695], ["N", 0.5, 0.0, 0.0695], ["N", 0.6667, 0.3333, 0.0695], ["N", 0.8333, 0.6667, 0.0695], ["N", 0.8333, 0.1667, 0.0695], ["Ga", 0.0, 0.5, 0.1115], ["Ga", 0.1667, 0.8333, 0.1115], ["Ga", 0.0, 0.0, 0.1115], ["Ga", 0.1667, 0.3333, 0.1115], ["Ga", 0.3333, 0.6667, 0.1115], ["Ga", 0.3333, 0.1667, 0.1115], ["Ga", 0.5, 0.5, 0.1115], ["Ga", 0.6667, 0.8333, 0.1115], ["Ga", 0.5, 0.0, 0.1115], ["Ga", 0.6667, 0.3333, 0.1115], ["Ga", 0.8333, 0.6667, 0.1115], ["Ga", 0.8333, 0.1667, 0.1115], ["N", 0.1667, 0.6667, 0.1252], ["N", 0.3333, 1.0, 0.1252], ["N", 0.1667, 0.1667, 0.1252], ["N", 0.3333, 0.5, 0.1252], ["N", 0.5, 0.8333, 0.1252], ["N", 0.5, 0.3333, 0.1252], ["N", 0.6667, 0.6667, 0.1252], ["N", 0.8333, 1.0, 0.1252], ["N", 0.6667, 0.1667, 0.1252], ["N", 0.8333, 0.5, 0.1252], ["N", 0.0, 0.8333, 0.1252], ["N", 1.0, 0.3333, 0.1252], ["Ga", 0.1667, 0.6667, 0.1672], ["Ga", 0.3333, 1.0, 0.1672], ["Ga", 0.1667, 0.1667, 0.1672], ["Ga", 0.3333, 0.5, 0.1672], ["Ga", 0.5, 0.8333, 0.1672], ["Ga", 0.5, 0.3333, 0.1672], ["Ga", 0.6667, 0.6667, 0.1672], ["Ga", 0.8333, 1.0, 0.1672], ["Ga", 0.6667, 0.1667, 0.1672], ["Ga", 0.8333, 0.5, 0.1672], ["Ga", 0.0, 0.8333, 0.1672], ["Ga", 1.0, 0.3333, 0.1672], ["N", 0.0, 0.5, 0.1809], ["N", 0.1667, 0.8333, 0.1809], ["N", 0.0, 0.0, 0.1809], ["N", 0.1667, 0.3333, 0.1809], ["N", 0.3333, 0.6667, 0.1809], ["N", 0.3333, 0.1667, 0.1809], ["N", 0.5, 0.5, 0.1809], ["N", 0.6667, 0.8333, 0.1809], ["N", 0.5, 0.0, 0.1809], ["N", 0.6667, 0.3333, 0.1809], ["N", 0.8333, 0.6667, 0.1809], ["N", 0.8333, 0.1667, 0.1809], ["Ga", 0.0, 0.5, 0.2229], ["Ga", 0.1667, 0.8333, 0.2229], ["Ga", 0.0, 0.0, 0.2229], ["Ga", 0.1667, 0.3333, 0.2229], ["Ga", 0.3333, 0.6667, 0.2229], ["Ga", 0.3333, 0.1667, 0.2229], ["Ga", 0.5, 0.5, 0.2229], ["Ga", 0.6667, 0.8333, 0.2229], ["Ga", 0.5, 0.0, 0.2229], ["Ga", 0.6667, 0.3333, 0.2229], ["Ga", 0.8333, 0.6667, 0.2229], ["Ga", 0.8333, 0.1667, 0.2229], ["N", 0.1667, 0.6667, 0.2367], ["N", 0.3333, 1.0, 0.2367], ["N", 0.1667, 0.1667, 0.2367], ["N", 0.3333, 0.5, 0.2367], ["N", 0.5, 0.8333, 0.2367], ["N", 0.5, 0.3333, 0.2367], ["N", 0.6667, 0.6667, 0.2367], ["N", 0.8333, 1.0, 0.2367], ["N", 0.6667, 0.1667, 0.2367], ["N", 0.8333, 0.5, 0.2367], ["N", 0.0, 0.8333, 0.2367], ["N", 1.0, 0.3333, 0.2367], ["H", 0.3333, 1.0, 0.2585], ["H", 0.1667, 0.1667, 0.2585], ["H", 0.3333, 0.5, 0.2585], ["H", 0.5, 0.8333, 0.2585], ["H", 0.6667, 0.6667, 0.2585], ["H", 0.6667, 0.1667, 0.2585], ["H", 0.8333, 0.5, 0.2585], ["H", 0.0, 0.8333, 0.2585], ["H", 1.0, 0.3333, 0.2585], ["O", 0.9199, 0.963, 0.864], ["N", 0.7039, 0.7864, 0.9555], ["N", 0.6256, 0.6524, 0.685], ["N", 0.4998, 0.0063, 0.6425], ["Zr", 0.2628, 0.1346, 0.7723], ["O", 0.2862, 0.3994, 0.8505], ["Zr", 0.1741, 0.7023, 0.665], ["Si", 0.1635, 0.0006, 0.6521], ["O", 0.9416, 0.1398, 0.8251], ["O", 1.0, 0.4045, 0.8438], ["O", 0.3299, 0.0603, 0.9065], ["O", 0.186, 0.0487, 0.6858], ["O", 0.4772, 0.823, 0.8092], ["O", 0.4874, 0.6598, 0.8729], ["Zr", 0.4826, 0.8409, 0.8518], ["O", 0.1492, 0.349, 0.9617], ["Zr", 0.8684, 0.3619, 0.6619], ["Zr", 0.0564, 0.253, 0.7411], ["N", 0.6823, 0.3255, 0.6443], ["O", 0.034, 0.2011, 0.6964], ["O", 0.49, 0.9093, 0.9025], ["O", 0.9039, 0.4196, 0.702], ["O", 0.0675, 0.9661, 0.7998], ["Si", 0.8228, 0.9984, 0.8425], ["Zr", 0.6385, 0.406, 0.8941], ["O", 0.0894, 0.7704, 0.8548], ["O", 0.6982, 0.5803, 0.9149], ["Zr", 0.017, 0.683, 0.9372], ["Si", 0.4924, 0.4958, 0.6759], ["Zr", 0.2933, 0.2369, 0.8804], ["O", 0.2373, 0.1093, 0.8506], ["N", 0.5675, 0.9932, 0.7462], ["N", 0.0248, 0.5314, 0.6433], ["Zr", 0.5239, 0.8513, 0.6595], ["O", 0.1637, 0.323, 0.6404], ["O", 0.0025, 0.5513, 0.889], ["Zr", 0.9224, 0.0078, 0.7862], ["N", 0.8433, 0.6435, 0.962], ["O", 0.0728, 0.0657, 0.7434], ["Si", 0.1761, 0.6443, 0.7818], ["Zr", 0.4179, 0.9441, 0.7805], ["O", 0.7657, 0.1648, 0.9568], ["N", 0.7174, 0.5256, 0.7294], ["O", 0.0251, 0.5793, 0.7665], ["N", 0.2183, 0.7778, 0.9072], ["O", 0.5134, 0.5892, 0.8194], ["N", 0.6192, 0.3179, 0.9604], ["O", 0.5176, 0.1183, 0.7018], ["Si", 0.9756, 0.99, 0.8963], ["O", 0.5299, 0.6556, 0.7472], ["O", 0.5338, 0.4984, 0.9612], ["N", 0.1652, 0.856, 0.6426], ["O", 0.3099, 0.1477, 0.6401], ["Zr", 0.5979, 0.7514, 0.7905], ["N", 0.3263, 0.6426, 0.9554], ["Si", 0.9156, 0.3978, 0.8721], ["O", 0.5164, 0.43, 0.8647], ["Zr", 0.1184, 0.3507, 0.8216], ["Zr", 0.1936, 0.9351, 0.8267], ["N", 0.0345, 0.5251, 0.9567], ["O", 0.4754, 0.4744, 0.6414], ["O", 0.2724, 0.6731, 0.8638], ["Zr", 0.223, 0.2811, 0.6747], ["O", 0.7649, 0.3865, 0.8674], ["O", 0.7153, 0.2826, 0.7497], ["O", 0.308, 0.7172, 0.759], ["Zr", 0.3606, 0.6228, 0.7247], ["O", 0.2147, 0.7832, 0.8012], ["O", 0.845, 0.9969, 0.9164], ["N", 0.6839, 0.0048, 0.6911], ["O", 0.8688, 0.8594, 0.6883], ["N", 0.3209, 0.2006, 0.9637], ["N", 0.3413, 0.477, 0.6912], ["N", 0.6919, 0.9982, 0.8616], ["O", 0.9351, 0.7647, 0.7387], ["N", 0.1257, 0.1353, 0.9049], ["O", 0.3362, 0.6954, 0.6415], ["O", 0.1731, 0.4508, 0.7367], ["Si", 0.4565, 0.5292, 0.8511], ["O", 0.1941, 0.489, 0.9127], ["Si", 0.5401, 0.9794, 0.711], ["Zr", 0.7295, 0.7111, 0.7266], ["O", 0.4508, 0.3265, 0.9161], ["Si", 0.8666, 0.8975, 0.9421], ["Si", 0.6994, 0.1396, 0.7632], ["O", 0.9922, 0.0054, 0.9635], ["Zr", 0.8566, 0.041, 0.6721], ["N", 0.4081, 0.8107, 0.6986], ["Si", 0.1419, 0.6908, 0.8753], ["Zr", 0.9206, 0.5644, 0.7308], ["Zr", 0.5016, 0.1763, 0.661], ["Si", 0.4736, 0.3265, 0.9512], ["O", 0.6294, 0.1981, 0.9133], ["N", 0.4111, 0.2915, 0.7514], ["N", 0.3572, 0.0666, 0.8007], ["Zr", 0.7289, 0.0871, 0.901], ["O", 0.1248, 0.2401, 0.7839], ["O", 0.8216, 0.6787, 0.6424], ["O", 0.1848, 0.5209, 0.7994], ["N", 0.967, 0.8605, 0.9181], ["O", 0.0328, 0.0189, 0.6408], ["O", 0.6295, 0.0956, 0.7944], ["Zr", 0.3581, 0.6792, 0.9127], ["Si", 0.6947, 0.6265, 0.9485], ["Zr", 0.1841, 0.036, 0.9387], ["O", 0.8614, 0.1548, 0.7604], ["O", 0.1503, 0.8549, 0.9613], ["Si", 0.3547, 0.9363, 0.8955], ["O", 0.0874, 0.7229, 0.7029], ["N", 0.7145, 0.8604, 0.6432], ["Zr", 0.1078, 0.9122, 0.7214], ["N", 0.7619, 0.8818, 0.8154], ["O", 0.2642, 0.9701, 0.7475], ["O", 0.7693, 0.8502, 0.7616], ["O", 0.4923, 0.0283, 0.9597], ["O", 0.378, 0.95, 0.8601], ["Si", 0.1646, 0.4883, 0.9476], ["Zr", 0.5668, 0.3167, 0.7288], ["Si", 0.7595, 0.7524, 0.6623], ["O", 0.8924, 0.2655, 0.8913], ["O", 0.4811, 0.3428, 0.6863], ["O", 0.8635, 0.1858, 0.6426], ["Si", 0.6248, 0.1752, 0.9492]]}, "structure_after_r2scan": {"lattice_angstrom": [[9.567, 5.524, 0.0], [-9.567, 5.524, 0.0], [0.0, 0.0, 46.603]], "sites_fractional": [["Ga", 0.0068, 0.5068, 0.6029], ["Ga", 0.1691, 0.8353, 0.6016], ["Ga", 0.0043, 0.0027, 0.6004], ["Ga", 0.1674, 0.3349, 0.6017], ["Ga", 0.3351, 0.668, 0.6014], ["Ga", 0.3339, 0.1674, 0.5988], ["Ga", 0.5, 0.4984, 0.6027], ["Ga", 0.678, 0.8357, 0.6023], ["Ga", 0.5036, 0.0022, 0.6021], ["Ga", 0.6736, 0.3351, 0.6038], ["Ga", 0.8347, 0.6672, 0.6031], ["Ga", 0.8377, 0.1691, 0.6018], ["N", 0.1711, 0.6711, 0.5877], ["N", 0.3359, 0.001, 0.5873], ["N", 0.169, 0.1696, 0.5871], ["N", 0.3349, 0.5012, 0.5885], ["N", 0.5072, 0.8343, 0.589], ["N", 0.5046, 0.3336, 0.5888], ["N", 0.667, 0.6646, 0.5886], ["N", 0.8395, 0.0043, 0.588], ["N", 0.6715, 0.1682, 0.5881], ["N", 0.837, 0.5028, 0.589], ["N", 0.0003, 0.8335, 0.5881], ["N", 0.0024, 0.3374, 0.5883], ["Ga", 0.1669, 0.667, 0.5462], ["Ga", 0.3337, 0.9995, 0.5459], ["Ga", 0.1667, 0.1673, 0.5456], ["Ga", 0.3337, 0.5003, 0.5466], ["Ga", 0.5012, 0.8337, 0.5468], ["Ga", 0.5017, 0.334, 0.5466], ["Ga", 0.6667, 0.6663, 0.5467], ["Ga", 0.8339, 0.0008, 0.5461], ["Ga", 0.6673, 0.1672, 0.5466], ["Ga", 0.8337, 0.5003, 0.547], ["Ga", 0.9996, 0.8327, 0.5464], ["Ga", 0.0001, 0.3341, 0.5466], ["N", 0.0, 0.5, 0.5326], ["N", 0.1667, 0.8333, 0.5326], ["N", 0.0, 0.0, 0.5326], ["N", 0.1667, 0.3333, 0.5326], ["N", 0.3333, 0.6667, 0.5326], ["N", 0.3333, 0.1667, 0.5326], ["N", 0.5, 0.5, 0.5326], ["N", 0.6667, 0.8333, 0.5326], ["N", 0.5, 0.0, 0.5326], ["N", 0.6667, 0.3333, 0.5326], ["N", 0.8333, 0.6667, 0.5326], ["N", 0.8333, 0.1667, 0.5326], ["Ga", 0.0, 0.5, 0.4906], ["Ga", 0.1667, 0.8333, 0.4906], ["Ga", 0.0, 0.0, 0.4906], ["Ga", 0.1667, 0.3333, 0.4906], ["Ga", 0.3333, 0.6667, 0.4906], ["Ga", 0.3333, 0.1667, 0.4906], ["Ga", 0.5, 0.5, 0.4906], ["Ga", 0.6667, 0.8333, 0.4906], ["Ga", 0.5, 0.0, 0.4906], ["Ga", 0.6667, 0.3333, 0.4906], ["Ga", 0.8333, 0.6667, 0.4906], ["Ga", 0.8333, 0.1667, 0.4906], ["N", 0.1667, 0.6667, 0.4769], ["N", 0.3333, 1.0, 0.4769], ["N", 0.1667, 0.1667, 0.4769], ["N", 0.3333, 0.5, 0.4769], ["N", 0.5, 0.8333, 0.4769], ["N", 0.5, 0.3333, 0.4769], ["N", 0.6667, 0.6667, 0.4769], ["N", 0.8333, 1.0, 0.4769], ["N", 0.6667, 0.1667, 0.4769], ["N", 0.8333, 0.5, 0.4769], ["N", 0.0, 0.8333, 0.4769], ["N", 1.0, 0.3333, 0.4769], ["Ga", 0.1667, 0.6667, 0.4349], ["Ga", 0.3333, 1.0, 0.4349], ["Ga", 0.1667, 0.1667, 0.4349], ["Ga", 0.3333, 0.5, 0.4349], ["Ga", 0.5, 0.8333, 0.4349], ["Ga", 0.5, 0.3333, 0.4349], ["Ga", 0.6667, 0.6667, 0.4349], ["Ga", 0.8333, 1.0, 0.4349], ["Ga", 0.6667, 0.1667, 0.4349], ["Ga", 0.8333, 0.5, 0.4349], ["Ga", 0.0, 0.8333, 0.4349], ["Ga", 1.0, 0.3333, 0.4349], ["N", 0.0, 0.5, 0.4211], ["N", 0.1667, 0.8333, 0.4211], ["N", 0.0, 0.0, 0.4211], ["N", 0.1667, 0.3333, 0.4211], ["N", 0.3333, 0.6667, 0.4211], ["N", 0.3333, 0.1667, 0.4211], ["N", 0.5, 0.5, 0.4211], ["N", 0.6667, 0.8333, 0.4211], ["N", 0.5, 0.0, 0.4211], ["N", 0.6667, 0.3333, 0.4211], ["N", 0.8333, 0.6667, 0.4211], ["N", 0.8333, 0.1667, 0.4211], ["Ga", 0.0, 0.5, 0.3791], ["Ga", 0.1667, 0.8333, 0.3791], ["Ga", 0.0, 0.0, 0.3791], ["Ga", 0.1667, 0.3333, 0.3791], ["Ga", 0.3333, 0.6667, 0.3791], ["Ga", 0.3333, 0.1667, 0.3791], ["Ga", 0.5, 0.5, 0.3791], ["Ga", 0.6667, 0.8333, 0.3791], ["Ga", 0.5, 0.0, 0.3791], ["Ga", 0.6667, 0.3333, 0.3791], ["Ga", 0.8333, 0.6667, 0.3791], ["Ga", 0.8333, 0.1667, 0.3791], ["N", 0.1667, 0.6667, 0.3654], ["N", 0.3333, 1.0, 0.3654], ["N", 0.1667, 0.1667, 0.3654], ["N", 0.3333, 0.5, 0.3654], ["N", 0.5, 0.8333, 0.3654], ["N", 0.5, 0.3333, 0.3654], ["N", 0.6667, 0.6667, 0.3654], ["N", 0.8333, 1.0, 0.3654], ["N", 0.6667, 0.1667, 0.3654], ["N", 0.8333, 0.5, 0.3654], ["N", 0.0, 0.8333, 0.3654], ["N", 1.0, 0.3333, 0.3654], ["H", 0.3333, 1.0, 0.3435], ["H", 0.1667, 0.1667, 0.3435], ["H", 0.3333, 0.5, 0.3435], ["H", 0.5, 0.8333, 0.3435], ["H", 0.6667, 0.6667, 0.3435], ["H", 0.6667, 0.1667, 0.3435], ["H", 0.8333, 0.5, 0.3435], ["H", 0.0, 0.8333, 0.3435], ["H", 1.0, 0.3333, 0.3435], ["Ga", 0.9991, 0.4988, 0.9976], ["Ga", 0.1648, 0.8341, 0.001], ["Ga", 0.9957, 0.0006, 0.0035], ["Ga", 0.1616, 0.3305, 0.0004], ["Ga", 0.3333, 0.6665, 0.9956], ["Ga", 0.3289, 0.1674, 0.0028], ["Ga", 0.498, 0.5001, 0.0035], ["Ga", 0.6682, 0.8255, 0.9964], ["Ga", 0.496, 0.9994, 0.9993], ["Ga", 0.6628, 0.3359, 0.0011], ["Ga", 0.8378, 0.6632, 0.0019], ["Ga", 0.8236, 0.1673, 0.9975], ["N", 0.1684, 0.6679, 0.0128], ["N", 0.331, 0.9993, 0.0142], ["N", 0.1611, 0.1665, 0.0155], ["N", 0.3311, 0.5005, 0.0134], ["N", 0.502, 0.8314, 0.0106], ["N", 0.4973, 0.3346, 0.0159], ["N", 0.6678, 0.6653, 0.0143], ["N", 0.8245, 0.9991, 0.012], ["N", 0.6612, 0.1665, 0.014], ["N", 0.8343, 0.4951, 0.0146], ["N", 0.9989, 0.8342, 0.0151], ["N", 0.9921, 0.3292, 0.013], ["Ga", 0.1672, 0.6663, 0.0548], ["Ga", 0.3333, 0.9994, 0.0559], ["Ga", 0.1661, 0.1675, 0.0566], ["Ga", 0.3324, 0.5006, 0.0555], ["Ga", 0.5001, 0.8323, 0.054], ["Ga", 0.5004, 0.3337, 0.0569], ["Ga", 0.6673, 0.6675, 0.056], ["Ga", 0.8305, 0.0002, 0.0549], ["Ga", 0.6664, 0.1666, 0.0555], ["Ga", 0.8342, 0.4988, 0.0559], ["Ga", 0.0003, 0.8332, 0.0565], ["Ga", 0.9978, 0.3327, 0.0549], ["N", 0.0, 0.5, 0.0695], ["N", 0.1667, 0.8333, 0.0695], ["N", 0.0, 0.0, 0.0695], ["N", 0.1667, 0.3333, 0.0695], ["N", 0.3333, 0.6667, 0.0695], ["N", 0.3333, 0.1667, 0.0695], ["N", 0.5, 0.5, 0.0695], ["N", 0.6667, 0.8333, 0.0695], ["N", 0.5, 0.0, 0.0695], ["N", 0.6667, 0.3333, 0.0695], ["N", 0.8333, 0.6667, 0.0695], ["N", 0.8333, 0.1667, 0.0695], ["Ga", 0.0, 0.5, 0.1115], ["Ga", 0.1667, 0.8333, 0.1115], ["Ga", 0.0, 0.0, 0.1115], ["Ga", 0.1667, 0.3333, 0.1115], ["Ga", 0.3333, 0.6667, 0.1115], ["Ga", 0.3333, 0.1667, 0.1115], ["Ga", 0.5, 0.5, 0.1115], ["Ga", 0.6667, 0.8333, 0.1115], ["Ga", 0.5, 0.0, 0.1115], ["Ga", 0.6667, 0.3333, 0.1115], ["Ga", 0.8333, 0.6667, 0.1115], ["Ga", 0.8333, 0.1667, 0.1115], ["N", 0.1667, 0.6667, 0.1252], ["N", 0.3333, 1.0, 0.1252], ["N", 0.1667, 0.1667, 0.1252], ["N", 0.3333, 0.5, 0.1252], ["N", 0.5, 0.8333, 0.1252], ["N", 0.5, 0.3333, 0.1252], ["N", 0.6667, 0.6667, 0.1252], ["N", 0.8333, 1.0, 0.1252], ["N", 0.6667, 0.1667, 0.1252], ["N", 0.8333, 0.5, 0.1252], ["N", 0.0, 0.8333, 0.1252], ["N", 1.0, 0.3333, 0.1252], ["Ga", 0.1667, 0.6667, 0.1672], ["Ga", 0.3333, 1.0, 0.1672], ["Ga", 0.1667, 0.1667, 0.1672], ["Ga", 0.3333, 0.5, 0.1672], ["Ga", 0.5, 0.8333, 0.1672], ["Ga", 0.5, 0.3333, 0.1672], ["Ga", 0.6667, 0.6667, 0.1672], ["Ga", 0.8333, 1.0, 0.1672], ["Ga", 0.6667, 0.1667, 0.1672], ["Ga", 0.8333, 0.5, 0.1672], ["Ga", 0.0, 0.8333, 0.1672], ["Ga", 1.0, 0.3333, 0.1672], ["N", 0.0, 0.5, 0.1809], ["N", 0.1667, 0.8333, 0.1809], ["N", 0.0, 0.0, 0.1809], ["N", 0.1667, 0.3333, 0.1809], ["N", 0.3333, 0.6667, 0.1809], ["N", 0.3333, 0.1667, 0.1809], ["N", 0.5, 0.5, 0.1809], ["N", 0.6667, 0.8333, 0.1809], ["N", 0.5, 0.0, 0.1809], ["N", 0.6667, 0.3333, 0.1809], ["N", 0.8333, 0.6667, 0.1809], ["N", 0.8333, 0.1667, 0.1809], ["Ga", 0.0, 0.5, 0.2229], ["Ga", 0.1667, 0.8333, 0.2229], ["Ga", 0.0, 0.0, 0.2229], ["Ga", 0.1667, 0.3333, 0.2229], ["Ga", 0.3333, 0.6667, 0.2229], ["Ga", 0.3333, 0.1667, 0.2229], ["Ga", 0.5, 0.5, 0.2229], ["Ga", 0.6667, 0.8333, 0.2229], ["Ga", 0.5, 0.0, 0.2229], ["Ga", 0.6667, 0.3333, 0.2229], ["Ga", 0.8333, 0.6667, 0.2229], ["Ga", 0.8333, 0.1667, 0.2229], ["N", 0.1667, 0.6667, 0.2367], ["N", 0.3333, 1.0, 0.2367], ["N", 0.1667, 0.1667, 0.2367], ["N", 0.3333, 0.5, 0.2367], ["N", 0.5, 0.8333, 0.2367], ["N", 0.5, 0.3333, 0.2367], ["N", 0.6667, 0.6667, 0.2367], ["N", 0.8333, 1.0, 0.2367], ["N", 0.6667, 0.1667, 0.2367], ["N", 0.8333, 0.5, 0.2367], ["N", 0.0, 0.8333, 0.2367], ["N", 1.0, 0.3333, 0.2367], ["H", 0.3333, 1.0, 0.2585], ["H", 0.1667, 0.1667, 0.2585], ["H", 0.3333, 0.5, 0.2585], ["H", 0.5, 0.8333, 0.2585], ["H", 0.6667, 0.6667, 0.2585], ["H", 0.6667, 0.1667, 0.2585], ["H", 0.8333, 0.5, 0.2585], ["H", 0.0, 0.8333, 0.2585], ["H", 1.0, 0.3333, 0.2585], ["O", 0.9141, 0.9556, 0.8641], ["N", 0.7045, 0.7836, 0.9554], ["N", 0.6242, 0.6417, 0.6853], ["N", 0.4989, 0.0002, 0.6425], ["Zr", 0.2597, 0.1267, 0.7722], ["O", 0.2834, 0.3883, 0.85], ["Zr", 0.1723, 0.6954, 0.6651], ["Si", 0.1619, 0.9935, 0.6521], ["O", 0.9355, 0.1302, 0.8248], ["O", 0.001, 0.3989, 0.8439], ["O", 0.3283, 0.0549, 0.9056], ["O", 0.1844, 0.0406, 0.6857], ["O", 0.4717, 0.811, 0.8089], ["O", 0.4808, 0.6489, 0.8731], ["Zr", 0.4768, 0.8307, 0.8511], ["O", 0.1475, 0.345, 0.9619], ["Zr", 0.8687, 0.3536, 0.662], ["Zr", 0.0515, 0.2434, 0.7411], ["N", 0.6824, 0.3179, 0.6445], ["O", 0.0309, 0.1933, 0.6962], ["O", 0.4839, 0.9014, 0.9023], ["O", 0.8998, 0.4079, 0.7023], ["O", 0.0609, 0.9527, 0.799], ["Si", 0.8164, 0.9887, 0.8421], ["Zr", 0.6395, 0.4015, 0.8936], ["O", 0.0805, 0.7565, 0.8544], ["O", 0.6999, 0.5757, 0.9148], ["Zr", 0.0137, 0.677, 0.937], ["Si", 0.4902, 0.4864, 0.6759], ["Zr", 0.2919, 0.2251, 0.8791], ["O", 0.2231, 0.0941, 0.85], ["N", 0.5634, 0.978, 0.7461], ["N", 0.0236, 0.5245, 0.6436], ["Zr", 0.521, 0.8429, 0.6593], ["O", 0.1614, 0.3164, 0.6405], ["O", 0.997, 0.541, 0.8894], ["Zr", 0.9167, 0.9965, 0.7859], ["N", 0.8424, 0.6393, 0.9621], ["O", 0.0713, 0.0569, 0.7427], ["Si", 0.1724, 0.6318, 0.7816], ["Zr", 0.412, 0.9332, 0.7801], ["O", 0.7692, 0.1654, 0.9578], ["N", 0.7161, 0.5151, 0.7299], ["O", 0.0205, 0.5671, 0.7668], ["N", 0.2118, 0.7713, 0.9067], ["O", 0.5097, 0.5805, 0.8196], ["N", 0.6195, 0.314, 0.9606], ["O", 0.5126, 0.1063, 0.7017], ["Si", 0.974, 0.9859, 0.8959], ["O", 0.5266, 0.6446, 0.747], ["O", 0.5345, 0.4945, 0.961], ["N", 0.1651, 0.8497, 0.6427], ["O", 0.3086, 0.1408, 0.6403], ["Zr", 0.5924, 0.7399, 0.7901], ["N", 0.3255, 0.6377, 0.9551], ["Si", 0.9127, 0.3887, 0.8718], ["O", 0.514, 0.422, 0.8647], ["Zr", 0.114, 0.3384, 0.8213], ["Zr", 0.1849, 0.9208, 0.8259], ["N", 0.0339, 0.523, 0.9572], ["O", 0.4751, 0.4687, 0.6412], ["O", 0.2674, 0.6639, 0.8643], ["Zr", 0.2198, 0.2713, 0.6746], ["O", 0.7614, 0.3761, 0.8667], ["O", 0.7068, 0.2663, 0.7497], ["O", 0.3037, 0.7046, 0.7588], ["Zr", 0.3578, 0.6115, 0.7245], ["O", 0.2103, 0.7701, 0.801], ["O", 0.8456, 0.9955, 0.9165], ["N", 0.6801, 0.9963, 0.6908], ["O", 0.8647, 0.8522, 0.6881], ["N", 0.3212, 0.1958, 0.9633], ["N", 0.3384, 0.4658, 0.6913], ["N", 0.6847, 0.9872, 0.8614], ["O", 0.9328, 0.7552, 0.7381], ["N", 0.1259, 0.1307, 0.9045], ["O", 0.3336, 0.6878, 0.6413], ["O", 0.1676, 0.4407, 0.7362], ["Si", 0.452, 0.5193, 0.8511], ["O", 0.1889, 0.4842, 0.9128], ["Si", 0.5356, 0.9677, 0.7109], ["Zr", 0.7268, 0.7006, 0.7267], ["O", 0.4525, 0.3212, 0.9158], ["Si", 0.8665, 0.8959, 0.9419], ["Si", 0.6935, 0.1248, 0.7632], ["O", 0.9924, 0.0031, 0.9635], ["Zr", 0.8535, 0.0328, 0.6722], ["N", 0.4051, 0.7998, 0.6983], ["Si", 0.1353, 0.6805, 0.8751], ["Zr", 0.9205, 0.5564, 0.7306], ["Zr", 0.501, 0.1692, 0.6613], ["Si", 0.4743, 0.3218, 0.9507], ["O", 0.6305, 0.1931, 0.9136], ["N", 0.4075, 0.2841, 0.7514], ["N", 0.3505, 0.0545, 0.8007], ["Zr", 0.7235, 0.0773, 0.9005], ["O", 0.1204, 0.2282, 0.7836], ["O", 0.8208, 0.6731, 0.6423], ["O", 0.1818, 0.5082, 0.799], ["N", 0.9651, 0.8575, 0.9182], ["O", 0.0317, 0.0125, 0.6408], ["O", 0.6222, 0.0816, 0.7944], ["Zr", 0.3543, 0.6717, 0.912], ["Si", 0.6952, 0.6235, 0.9482], ["Zr", 0.1835, 0.0336, 0.9381], ["O", 0.8564, 0.1424, 0.7606], ["O", 0.148, 0.8506, 0.9609], ["Si", 0.3496, 0.9282, 0.8947], ["O", 0.0879, 0.7142, 0.703], ["N", 0.7098, 0.8509, 0.6432], ["Zr", 0.1064, 0.9049, 0.7214], ["N", 0.7565, 0.8722, 0.8151], ["O", 0.2627, 0.9605, 0.7474], ["O", 0.7663, 0.838, 0.7617], ["O", 0.4965, 0.0252, 0.96], ["O", 0.372, 0.9398, 0.8595], ["Si", 0.1628, 0.4846, 0.9478], ["Zr", 0.5643, 0.3066, 0.7291], ["Si", 0.7559, 0.744, 0.6624], ["O", 0.8877, 0.2546, 0.8905], ["O", 0.478, 0.3332, 0.6863], ["O", 0.8602, 0.177, 0.6423], ["Si", 0.6279, 0.1727, 0.9493]]}, "definitions": "The barrier for holes is the channel's valence edge less the insulator's, and that for electrons is the insulator's conduction edge less the channel's. By our own rule, the glass's valence edge passes over one filled level for every 20 anions, which in oxides usually puts it 0.2 to 0.7 eV under the highest, and with nitrogen can put it further. Its conduction edge passes over up to as many empty levels that are spread over fewer than ten atoms.", "run_times": ["r²SCAN and HSE06 on the channel's crystal (4 atoms): 11 s on 16 vCPUs (Intel Xeon).", "melt, quench and vibrations of the glass with PET-MAD, 6 runs (110 atoms): 3,071 to 3,466 s each on 4 vCPUs (AMD EPYC).", "r²SCAN relaxation of the glass in the DFT code, 6 runs (110 atoms): 198 to 617 s each on 16 vCPUs (AMD EPYC, Intel Xeon).", "levels of the glass in the DFT code, once with HSE06 and twice with dielectric-dependent PBE0, 6 runs (110 atoms): 205 to 353 s each on 16 vCPUs (AMD EPYC, Intel Xeon).", "melt and quench of the insulator on the channel with PET-MAD, 10 runs (291 atoms): 1,126 to 1,804 s each on 16 vCPUs (AMD EPYC, Intel Xeon).", "r²SCAN relaxation of the stack in the DFT code, 10 runs (381 atoms): 379 to 1,571 s each on 16 vCPUs (Intel Xeon)."]}